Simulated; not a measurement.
{"property": "hyperfine couplings of a paramagnetic defect, as ESR and ENDOR would see them", "host": "silicon", "formula": "Si", "defect": "an interstitial Sc", "symbol": "Sc_i", "charge": 2, "spin_S": "1/2", "method": "Every coupling is calculated by DFT, and not measured, in the plane-wave PAW program VASP 6.6.1 (a patched build), with the tensors as in Szász, Hornos, Marsman and Gali (Phys. Rev. B 88, 075202). Each is under its method's name: the screened hybrid HSE06; DD-PBE0, an unscreened hybrid with a share of 1/ε∞ = 0.089 of exact exchange (with ε∞ from HSE06 in our DFT code); the meta-GGA r²SCAN; or the GGA PBEsol. With less exact exchange a trapped carrier tends to spread further. The cell has 216 sites, on r²SCAN's lattice from our DFT code, with the Γ point alone, a cutoff of 400 eV and the PAW files Sc_sv and Si_GW. The starting structure and the spin came from an earlier search over sites, shapes and spins, in r²SCAN and HSE06 in our DFT code. HSE06 relaxed it at that spin, aiming at forces under 0.05 eV/Å. Each method was then made self-consistent at that one structure and spin, from HSE06's orbitals. To show the one k-point's error, which is probably smaller in the hybrids, PBEsol was also run on a 2×2×2 Monkhorst–Pack mesh. The contact term includes VASP's perturbative term for the core's polarisation at Sc, which VASP finds with a GGA's potential in every method. It leaves out the frozen core's polarisation at Si. The calculation is scalar-relativistic, with no spin–orbit coupling, and so has no g shift and no orbital term. It has no vibrations either. Nuclear spins, moments and abundances are from EasySpin's table, after Stone (IAEA INDC(NDS)-0658 and 0650).", "lab_check": "Couplings of a host's own d metal, or of a guest like it, with spin in its d shell are hardly checked, and may be as poor as those of other transition metals. For transition-metal guests' own nuclei, the method missed its check against 28 measured couplings: HSE06's median error in a coupling's size was 39%, with 8 within 30%. DD-PBE0's was 39%, r²SCAN's 51% and PBEsol's 48%. Even the 16 d³ and d⁵ ions of V to Fe, which have little orbital moment, were all too small in size in HSE06, by 30 to 57%. The 5 d⁷ and d⁸ ions of Co, Ni and Cu, whose orbital term is left out, were all too large, by 15 to 216%. For nuclei other than transition-metal guests' own, the method passed its check against 73 measured couplings of 45 centres: HSE06's median error in a coupling's size was 7%, with 65 within 30%. DD-PBE0's was 7%, r²SCAN's 10% and PBEsol's 19%. HSE06's median error in 16 measured quadrupole couplings' sizes was 8%, and 58 of 71 centres had the point group of their source's model. Signs weren't checked, and many of the measured values were read from abstracts or from others' tables. Another 8 measured centres have no finished calculation.", "known_error": "In tests in HSE06 on a few centres, the largest coupling of the atom with the most spin changed by up to 7% in a cell twice as large (5 centres, in SiC, AlN, Si₃N₄ and HfO₂), by up to 3% with a higher cutoff and finer grids (9 centres), and by under 1% when relaxed further (10). In the first two of those tests, weaker couplings changed by up to 11% and 6%. All of those were at the Γ point. For five more centres in smaller cells of InGaZnO₄, In₂O₃ and ZnO, three of them at a mean-value point, the higher cutoff and finer grids changed none by over 4%. In narrower gaps the spin reaches further, and the errors are larger: for Se⁺ in Si, in PBEsol, 512 sites on a mesh changed the nearest Si's coupling by about 20%, and a weaker one by over a factor of two. Each PAW file was tested on a few small radicals or free ions, against all-electron X2C in PySCF in the same functional, with the coupling's operator by our own code. Each isotope below has VASP's error in a for the worst test with s-like spin, and for the worst with pure p or d spin, whose a comes from polarisation alone, where there was such a test. Those errors are percentages of the all-electron HSE06 value, and a positive one lies on the side away from zero. With p or d spin, much of r²SCAN's and PBEsol's difference from HSE06 in a is this error in the core's treatment, so b and the atoms' spins compare the functionals more fairly. The field gradients weren't tested in that way. Quadrupole couplings of B, Zn, Ga, Ge and In may be somewhat off. Searching 47 defects again, with three times the random moves, found a state that was over 0.1 eV lower at 5 of their 154 stable charges (3%), all in oxides.", "definitions": "Couplings are for H = S·A·I, with the state's whole spin S, and include the sign of the isotope's magnetic moment. The isotropic part a is the contact term. The axial part b is half of the dipolar principal value of largest size, so an axial tensor has a + 2b along its axis and a − b across it. At g = 2, 28.0 MHz splits a line by 1 mT. Vzz is the electric field gradient's principal value of largest size, and η is |Vxx − Vyy|/|Vzz|. In the methods other than HSE06, b and Vzz are from the principal values whose axes lie nearest to HSE06's. An atom's spin is the net spin, in electrons, of all the space that is nearer to it than to any other atom, so a vacancy's is shared among its neighbours. The parts by angular momentum are those within its PAW sphere, which misses much of a diffuse orbital and can take in some of a neighbour's. Places are in Å from the defect's middle. They and the axes are in the Cartesian frame of the primitive cell below. A small v is a vacancy.", "notes": ["Spin lies in the d shell of Sc. Except in high-spin d⁵ and octahedral d³, the missing orbital term can change its couplings by up to a factor of three, or even their sign."], "structure_in_HSE06": {"in_words": "One Sc lies between the sites, with 10 Si at 2.49 to 2.83 Å.", "atoms_as_element_x_y_z_spin": ["Sc 0.00 0.00 0.00 0.35", "Si 1.44 1.44 -1.44 0.02", "Si -1.45 -1.45 -1.49 0.02", "Si 1.49 -1.45 1.45 0.02", "Si -1.45 1.49 1.45 0.02", "Si -0.01 -2.77 0.01 0.02", "Si -0.01 -0.01 2.77 0.02", "Si -2.77 -0.01 0.01 0.02", "Si -0.02 2.82 0.02 0.07", "Si 2.82 -0.02 0.02 0.07", "Si -0.02 -0.02 -2.83 0.07"]}, "spin_on_all_atoms_by_element": {"HSE06": {"Sc": 0.35, "Si": 0.65}, "DD-PBE0": {"Sc": 0.29, "Si": 0.71}, "r²SCAN": {"Sc": 0.31, "Si": 0.69}, "PBEsol": {"Sc": 0.21, "Si": 0.79}, "PBEsol on the mesh": {"Sc": 0.26, "Si": 0.74}}, "isotopes": {"⁴⁵Sc": {"I": "7/2", "γ/2π_MHz/T": 10.359, "Q_barn": -0.22, "natural_abundance_percent": 100.0, "tests_on_radicals": {"with pure d spin": {"all_electron_a_in_HSE06_MHz": -230, "VASP's_error_percent": {"HSE06": 3, "r²SCAN": -24, "PBEsol": 4}}, "with s-like spin": {"all_electron_a_in_HSE06_MHz": 1569, "VASP's_error_percent": {"HSE06": -4, "r²SCAN": 1, "PBEsol": -4}}, "VASP's_error_in_b_in_HSE06_percent": 13}}, "²⁹Si": {"I": "1/2", "γ/2π_MHz/T": -8.465, "natural_abundance_percent": 4.6832, "tests_on_radicals": {"with s-like spin": {"all_electron_a_in_HSE06_MHz": -416, "VASP's_error_percent": {"HSE06": 1, "r²SCAN": -5, "PBEsol": 2}}, "with pure p spin": {"all_electron_a_in_HSE06_MHz": -145, "VASP's_error_percent": {"HSE06": 3, "r²SCAN": -15, "PBEsol": 8}}, "VASP's_error_in_b_in_HSE06_percent": -1}}}, "about_the_shells": "No symmetry was imposed on the runs. The approximate point group has those of the crystal's operations that keep the nearby atoms within 0.07 Å (0.2 Å in a flexible network, if its bonds match), and the main spins and their couplings within 15%, in HSE06 or on a mesh if one was run. Spins and tensors are averaged over it, since the supercell and its k-point often have less symmetry than the defect. Where they split like nuclei by more than that, the group found is too low. A shell is the nuclei of one element that lie about as far from the defect's middle and whose principal values match within about 5% of the largest, by symmetry or by chance. Its values are their mean, and its place, neighbours and axis are those of one of them. Only the defect's own atoms, those with the most spin and the most strongly coupled are given, and none that lies nearly as close to the defect's image in the next cell. The values are for one frozen structure, whose spin can be gathered on fewer atoms than ESR finds. A real centre that hops or tunnels between like distortions shows their average, and one on another of the host's sites may differ.", "approximate_point_group": "C3v", "shells": [{"nucleus": "⁴⁵Sc", "count": 1, "role": "the defect's own and the one with the most spin in HSE06", "place_Å": "0.00 0.00 0.00", "neighbours": "10 Si at 2.49 to 2.83 Å", "spin_on_each_atom": {"HSE06": 0.35, "DD-PBE0": 0.29, "r²SCAN": 0.307, "PBEsol": 0.214, "PBEsol on the mesh": 0.262}, "spin_in_its_sphere_in_HSE06": {"s": 0.005, "p": 0.007, "d": 0.303}, "core's_part_of_a_in_HSE06_MHz": -50.7, "axial_b_MHz": {"HSE06": 13.4, "DD-PBE0": 11.2, "r²SCAN": 10.5, "PBEsol": 7.79, "PBEsol on the mesh": 10.3}, "principal_values_in_HSE06_MHz": [-35.3, -35.3, 4.86], "axis_of_b_in_HSE06": "0.58 0.58 -0.58", "quadrupole_coupling_eQVzz/h_MHz": {"HSE06": 8.18, "DD-PBE0": 6.82, "r²SCAN": 6.36, "PBEsol": 4.9, "PBEsol on the mesh": 6.35}, "η_in_HSE06": 0.0}, {"nucleus": "²⁹Si", "count": 1, "place_Å": "1.44 1.44 -1.44", "from_the_nearest_atom_with_the_most_spin_Å": 2.49, "neighbours": "4 Si at 2.33 to 2.48 Å and 1 Sc at 2.49 Å", "spin_on_each_atom": {"HSE06": 0.024, "DD-PBE0": 0.026, "r²SCAN": 0.023, "PBEsol": 0.026, "PBEsol on the mesh": 0.029}, "spin_in_its_sphere_in_HSE06": {"s": 0.006, "p": -0.005, "d": 0.008}, "isotropic_a_MHz": {"HSE06": -57.3, "DD-PBE0": -69.6, "r²SCAN": -60.7, "PBEsol": -78.5, "PBEsol on the mesh": -69.2}, "axial_b_MHz": {"HSE06": -3.77, "DD-PBE0": -2.99, "r²SCAN": -4.15, "PBEsol": -1.88, "PBEsol on the mesh": -2.4}, "principal_values_in_HSE06_MHz": [-64.8, -53.5, -53.5], "axis_of_b_in_HSE06": "0.58 0.58 -0.58"}, {"nucleus": "²⁹Si", "count": 3, "place_Å": "-0.02 -0.02 -2.83", "from_the_nearest_atom_with_the_most_spin_Å": 2.83, "neighbours": "4 Si at 2.34 to 2.48 Å and 1 Sc at 2.83 Å", "spin_on_each_atom": {"HSE06": 0.068, "DD-PBE0": 0.064, "r²SCAN": 0.069, "PBEsol": 0.056, "PBEsol on the mesh": 0.058}, "spin_in_its_sphere_in_HSE06": {"s": 0.001, "p": 0.022}, "isotropic_a_MHz": {"HSE06": -5.99, "DD-PBE0": -3.69, "r²SCAN": -8.77, "PBEsol": -3.18, "PBEsol on the mesh": -4.67}, "axial_b_MHz": {"HSE06": -7.84, "DD-PBE0": -7.27, "r²SCAN": -8.1, "PBEsol": -6.04, "PBEsol on the mesh": -6.4}, "principal_values_in_HSE06_MHz": [-21.7, 2.17, 1.53], "axis_of_b_in_HSE06": "0.69 0.69 0.21"}, {"nucleus": "²⁹Si", "count": 3, "place_Å": "-4.10 1.37 -1.37", "from_the_nearest_atom_with_the_most_spin_Å": 4.53, "neighbours": "4 Si at 2.36 Å", "spin_on_each_atom": {"HSE06": 0.006, "DD-PBE0": 0.006, "r²SCAN": 0.006, "PBEsol": 0.006, "PBEsol on the mesh": 0.006}, "spin_in_its_sphere_in_HSE06": {"s": 0.002, "p": 0.001}, "isotropic_a_MHz": {"HSE06": -18.6, "DD-PBE0": -21.1, "r²SCAN": -20.2, "PBEsol": -24.7, "PBEsol on the mesh": -20.9}, "axial_b_MHz": {"HSE06": -0.47, "DD-PBE0": -0.42, "r²SCAN": -0.39, "PBEsol": -0.34, "PBEsol on the mesh": -0.47}, "principal_values_in_HSE06_MHz": [-19.5, -18.2, -18.1], "axis_of_b_in_HSE06": "0.74 -0.48 0.48"}, {"nucleus": "²⁹Si", "count": 1, "place_Å": "2.78 2.78 -2.78", "from_the_nearest_atom_with_the_most_spin_Å": 4.82, "neighbours": "4 Si at 2.33 to 2.35 Å", "spin_on_each_atom": {"HSE06": 0.001, "DD-PBE0": 0.002, "r²SCAN": 0.001, "PBEsol": 0.004, "PBEsol on the mesh": 0.003}, "spin_in_its_sphere_in_HSE06": {"s": 0.002, "p": -0.001}, "isotropic_a_MHz": {"HSE06": -19.1, "DD-PBE0": -18.0, "r²SCAN": -18.4, "PBEsol": -15.3, "PBEsol on the mesh": -15.6}, "axial_b_MHz": {"HSE06": 0.05, "DD-PBE0": -0.1, "r²SCAN": -0.02, "PBEsol": -0.21, "PBEsol on the mesh": -0.19}, "principal_values_in_HSE06_MHz": [-19.1, -19.1, -19.0]}, {"nucleus": "²⁹Si", "count": 3, "place_Å": "-4.12 -4.12 -1.34", "from_the_nearest_atom_with_the_most_spin_Å": 5.97, "neighbours": "4 Si at 2.35 Å", "spin_on_each_atom": {"HSE06": 0.006, "DD-PBE0": 0.006, "r²SCAN": 0.006, "PBEsol": 0.007, "PBEsol on the mesh": 0.007}, "spin_in_its_sphere_in_HSE06": {"s": 0.001, "p": 0.002}, "isotropic_a_MHz": {"HSE06": -12.6, "DD-PBE0": -14.3, "r²SCAN": -14.4, "PBEsol": -17.1, "PBEsol on the mesh": -16.3}, "axial_b_MHz": {"HSE06": -0.56, "DD-PBE0": -0.61, "r²SCAN": -0.63, "PBEsol": -0.69, "PBEsol on the mesh": -0.54}, "principal_values_in_HSE06_MHz": [-13.7, -12.1, -12.0], "axis_of_b_in_HSE06": "0.66 0.66 -0.37"}, {"nucleus": "²⁹Si", "count": 3, "caution": "Some of these results are doubtful; see the notes after them.", "place_Å": "-1.38 -4.11 1.38", "from_the_nearest_atom_with_the_most_spin_Å": 4.55, "neighbours": "4 Si at 2.35 to 2.36 Å", "spin_on_each_atom": {"HSE06": 0.005, "DD-PBE0": 0.005, "r²SCAN": 0.005, "PBEsol": 0.005, "PBEsol on the mesh": 0.006}, "spin_in_its_sphere_in_HSE06": {"s": 0.001, "p": 0.001}, "isotropic_a_MHz": {"HSE06": -9.91, "DD-PBE0": -11.0, "r²SCAN": -10.7, "PBEsol": -11.8, "PBEsol on the mesh": -6.92}, "axial_b_MHz": {"HSE06": -0.34, "DD-PBE0": -0.28, "r²SCAN": -0.31, "PBEsol": -0.18, "PBEsol on the mesh": -0.3}, "principal_values_in_HSE06_MHz": [-10.6, -9.62, -9.52], "axis_of_b_in_HSE06": "0.63 0.45 -0.63", "notes_on_the_results": {"caution": ["Between the one k-point and the mesh, PBEsol differs by over a third in this shell's largest hyperfine coupling, so every method is rough there."]}}, {"nucleus": "²⁹Si", "count": 3, "place_Å": "-0.01 -2.77 0.01", "from_the_nearest_atom_with_the_most_spin_Å": 2.77, "neighbours": "4 Si at 2.35 to 2.47 Å and 1 Sc at 2.77 Å", "spin_on_each_atom": {"HSE06": 0.024, "DD-PBE0": 0.025, "r²SCAN": 0.025, "PBEsol": 0.024, "PBEsol on the mesh": 0.025}, "spin_in_its_sphere_in_HSE06": {"s": -0.001, "p": -0.001, "d": 0.003}, "isotropic_a_MHz": {"HSE06": 6.77, "DD-PBE0": 5.5, "r²SCAN": 5.35, "PBEsol": 3.77, "PBEsol on the mesh": 3.26}, "axial_b_MHz": {"HSE06": -1.09, "DD-PBE0": -1.08, "r²SCAN": -1.32, "PBEsol": -0.97, "PBEsol on the mesh": -0.96}, "principal_values_in_HSE06_MHz": [8.62, 7.1, 4.59], "axis_of_b_in_HSE06": "-0.43 0.80 0.43"}], "agreement_between_methods": {"about": "Each is against HSE06. The overlap is 1 − Σ|s − s′|/Σ(|s| + |s′|) over all atoms, and is 1 where their spins are the same. The counts and the mean are over the shells above that have a principal value of 5 MHz or more in HSE06, and the mean is of the changes' sizes, in the principal value whose axis lies nearest to that of HSE06's largest.", "DD-PBE0": {"overlap_of_the_atoms'_spins": 0.93, "shells_with_the_same_sign_of_a": "8 of 8", "same_strongest_shell": true, "mean_change_in_the_largest_principal_value_percent": 14}, "r²SCAN": {"overlap_of_the_atoms'_spins": 0.94, "shells_with_the_same_sign_of_a": "7 of 8", "same_strongest_shell": true, "mean_change_in_the_largest_principal_value_percent": 23}, "PBEsol": {"overlap_of_the_atoms'_spins": 0.82, "shells_with_the_same_sign_of_a": "8 of 8", "same_strongest_shell": true, "mean_change_in_the_largest_principal_value_percent": 31}}, "host_crystal": {"space_group": "Fd-3m", "primitive_cell_Å": ["0.0000 2.7221 -2.7221", "-2.7221 -2.7221 0.0000", "0.0000 2.7221 2.7221"], "supercell_matrix": [[-3, -6, -3], [-3, 0, 3], [-3, 0, -3]], "nearest_image_Å": 16.3}, "run_times": ["a rough start in PBEsol or PBEsol+U, an HSE06 relaxation, and the couplings in HSE06 and then in the three other methods, and in PBEsol on a mesh, in VASP (217 atoms): 6,218 s on 32 vCPUs (AMD EPYC)."]}